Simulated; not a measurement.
{"defect": "a dangling bond on As, backed by one Al, one Ga and one In", "passivant": "H", "place": "1.1 Å into the In₀.₅Ga₀.₅As from interface 1, the upper As-terminated (001) face of In₀.₅Ga₀.₅As under Al₂O₃", "stack": "Al₂O₃ on As-terminated In₀.₅Ga₀.₅As(001)", "series": ["one dangling bond's passivants (at H106, a dangling bond on As, backed by one Al, one Ga and one In) in a stack of Al₂O₃ on As-terminated In₀.₅Ga₀.₅As(001), by the passivant", "H on the dangling bonds in a stack of Al₂O₃ on As-terminated In₀.₅Ga₀.₅As(001)"], "model": "The clean cell has 247 atoms and is 11.8 × 11.7 Å in the plane. It repeats 20 Å of In₀.₅Ga₀.₅As and 12 Å of amorphous Al₂O₃, with no vacuum. The cell is a periodic stack of 20 Å of In₀.₅Ga₀.₅As(001), at its own r²SCAN lattice in the plane, and 12 Å of amorphous Al₂O₃, of about 3.2 g/cm³. The alloy is ordered, with In and Ga in alternate planes that are normal to the interface. The channel's two faces have 13 As–Al and 4 As–H bonds, and 4 As–As between their own atoms. The film has just enough oxygen to close every shell. The learned potentials NEP89 and PET-MAD melted the film and cooled it over about 110 ps, with restraints that kept the faces' chosen bonds, the layers and a small dipole, and kept it from crystallising. It was chosen from several such quenches for a clean gap and a weak field in the channel, in r²SCAN. r²SCAN made and undid 12 defects in it, to let it settle, and relaxed its atoms and its period. A real interface has many local structures, and this is only one model. Its faces' As was allowed to bond to the film's metal but not to O, which sets a large dipole. Seven As atoms there are threefold. In HSE06 the film's bands, and probably its defects' levels with them, lie 1.7 eV lower against the channel than on a cation-terminated (001) face, and the barrier for electrons is 1.1 eV in place of 2.8. Measured barriers are nearer the latter.", "method": "Plane-wave PAW DFT in our DFT code, with waves that fade out about a cutoff of 510 eV and end at 561, the one k-point (¼, ¼, ¼) and 0.01 eV of Gaussian smearing. The meta-GGA r²SCAN and the screened hybrid HSE06 each relaxed all the atoms, at a fixed lattice. The learned potential PET-MAD, which knows no charge, relaxed 10 starts of the bare defect and 12 with the passivant, and proposed their forms. Rough neutral single points, and then the relaxed states' orbitals, suggested which charges could be stable with the Fermi level between about -1.6 and 1.4 eV on HSE06's scale below. No charge past ±4 was tried, nor past ±2 in a cell that differs from the clean one only by an O atom or an added H. r²SCAN relaxed the likeliest forms, and any that were built by rule, with the charge +1, 0 or −1 when bare and 0 with the passivant. In each charge that the passivated one held, it also relaxed any new form among the lowest two that another learned potential found from those forms and 32 or more distortions. HSE06 relaxed the lowest of them, and further starts. Each charge's lowest state was then solved again with a free spin and a search for lower electronic states. A charge counts only if it stays at the defect, and its periodic images are removed by this study's own solution of Komsa and Pasquarello's model for layered dielectrics. The single points are only of the charges that HSE06 holds. So small a cell can't show a shallow level. A layer's band edges are calculated apart, in the same functional on a k-mesh, and lined up by the potential at its inner atoms. They are the bulk material's, and lack a thin layer's confinement, though a monolayer's are those of the lone sheet. A crystal's have r²SCAN's shift from spin–orbit coupling, which nothing else has, and a glass's lie in the tails of its bands. No energy has vibrations or temperature.", "known_errors": "Against 10 measured activation energies of H₂'s reaction with dangling bonds and of the H's loss, with zero-point terms, HSE06 was 0.35 eV off on average (16% of their size). That missed our marks, but beat predicting no change between like cases. The others' mean misses were: HISS 0.36 eV (17%), r²SCAN 0.39 eV (18%). At the Si and Ge of a channel, its barriers counted from H₂ in the gas were on average 0.33 eV too low (21%), and its energies to free an H atom 0.48 eV too high (18%). Some of the measured barriers count from H₂ dissolved in the oxide, which could move that first error by 0.1 eV (6%) either way. Those are all in Si, SiGe, SiC or SiO₂, and no other material's, passivant's or step's energy was checked. r²SCAN's anharmonic X–H stretches were on average 2.6% from 12 measured ones, some of them on free surfaces. That failed our check, as it did no better between like cases than predicting no change. Against 10 measured levels of dangling bonds at Si and SiC under SiO₂, HSE06 was 0.58 eV off on average (28% of the gap). That failed our check, as it did no better between like cases than predicting no change. On Si its +1/0 levels were on average 0.31 eV too low (28%), and its 0/−1 levels 0.13 eV too high (12%). On SiC those of a C adatom over a second-layer C, which may not be the measured centre, were 2.01 eV too high (62%). Against 46 measured levels of main-group defects in bulk crystals, placed in the middle of such stacks' channels, HSE06 gave a value for 43, and was 0.13 eV off on average (7% of the gap). That missed our marks, but beat predicting no change between like cases. Against 24 measured levels of transition metals placed likewise, HSE06 was 0.18 eV off on average (13% of the gap). That passed our check. Against 9 measured levels in insulators, which are less surely assigned, HSE06 gave a value for 7, and was 0.54 eV off on average (8% of the insulator's calculated gap), mostly too low. That missed our marks, but beat predicting no change between like cases. Against 36 measured valence offsets at insulators, HSE06 was 0.73 eV off on average (36% of their size), mostly too low. That missed our marks, but beat predicting no change between like cases. HSE06's isotropic hyperfine couplings were a median of 22% from 9 measured ones. That missed our marks, but beat predicting no change between like cases. This stack's HSE06 barrier for holes from In₀.₅Ga₀.₅As into amorphous Al₂O₃, as a mean over its interfaces, is 1.17 eV (44%) over one laboratory's measurement. This stack's HSE06 barrier for electrons from the valence edge of In₀.₅Ga₀.₅As into amorphous Al₂O₃, as a mean over its interfaces, is 1.76 eV (52%) under the median of 2 laboratories' measurements. A 4×4 k-mesh moved r²SCAN's formation energies of seven defects by up to 0.03 eV (about 1%) in a stack on Si that is 12 Å wide, and a Si vacancy's by 0.18 eV (about 5%) in one of 11 Å. The search for forms had one round unless the method says two, and it can miss a lower one, above all in a glass. After one round, a harder search put some charge over 0.1 eV lower in r²SCAN in 18 of 70 random defects, by 0.55 eV on average (19% of those formation energies) and up to 1.3. After two, a third round did so in 8 of 50 others, by 0.47 eV on average (23% of those formation energies) and up to 1.0. A state with fewer than two unpaired electrons had our DFT code's light search for lower electronic states, and its standard one lowered none of 180 such states. In 139 defects, VASP's r²SCAN levels on the same structures differed by 0.02 eV on average (0.8% of the first layer's HSE06 gap). In 73 cases drawn at random, a wider search from another seed found a passivated form over 0.1 eV lower in r²SCAN for 21, by up to 3.44 eV (74% of its binding energy). In 69 cases, VASP's r²SCAN binding energy on the same structures differed by 0.03 eV on average (0.5%).", "notes": ["The passivated site is the clean stack's own, which was built round this H.", "In each charge the search preferred forms in which the passivant stays as a cap on that atom. One with other bonds can be lower.", "The lone interstitial: In HSE06's charge +1 it brings the new bond As51–H248.", "Bare: At a level outside the gap of In₀.₅Ga₀.₅As, one of the two charges would in time give its carrier to those bands. It stays at the defect here, since this thin cell's gap is wider or its own atoms hold it.", "With the passivant: No other charge was run, as no form had an orbital at the defect that could take one in that range. This cell can't show a shallow level."], "conventions": "Edges, levels and orbitals count from each functional's own valence edge of In₀.₅Ga₀.₅As, where that layer comes nearest to the bare defect, though a lone interstitial inside that layer counts from the edge at its own place. A built-in field makes that edge vary with depth, which moves any energy that changes the charge. A binding energy is what it takes to remove the passivant, and a reaction energy is negative where passivation gives energy off. An energy at an edge or at mid-gap has the Fermi level there in In₀.₅Ga₀.₅As, and each defect in its lowest held charge. Atoms keep their numbers in the clean stack, added ones follow those, and z runs across the layers. Each near atom is at its periodic image nearest the defect, so a bond may cross the cell's edge. An IAO charge is an atom's charge in our DFT code's intrinsic atomic orbitals.", "band_edges_eV": {"HSE06": {"In₀.₅Ga₀.₅As": {"valence": 0.0, "conduction": 0.52}, "amorphous Al₂O₃": {"valence": -4.07, "conduction": 1.37}}, "HISS": {"In₀.₅Ga₀.₅As": {"valence": 0.0, "conduction": 0.84}, "amorphous Al₂O₃": {"valence": -4.67, "conduction": 1.84}}, "TASK": {"In₀.₅Ga₀.₅As": {"valence": 0.0, "conduction": 0.83}, "amorphous Al₂O₃": {"valence": -3.77, "conduction": 2.35}}, "r²SCAN": {"In₀.₅Ga₀.₅As": {"valence": 0.0, "conduction": 0.19}, "amorphous Al₂O₃": {"valence": -3.41, "conduction": 0.96}}, "G₀W₀ from HSE06, in the bulk crystal, on HSE06's scale, with no like correction to the defect's levels": {"known_error": "G₀W₀'s edges aren't shown to be better than the hybrids'. It has no vertex terms or vibrations, its gap of Si is 1.41 eV, or 26% over the 1.12 measured at room temperature, and a start from r²SCAN made seven crystals' gaps 6 to 15% narrower.", "In₀.₅Ga₀.₅As": {"valence": -0.53, "conduction": 0.14}}}, "binding_energy_eV": {"against a free H atom": {"with both in charge 0": {"HSE06": 2.8, "HISS": 2.87, "r²SCAN": 2.83}, "at the valence edge": {"HSE06": 2.24, "HISS": 2.2, "r²SCAN": 2.55}, "at mid-gap": {"HSE06": 2.5, "HISS": 2.61, "r²SCAN": 2.65}, "at the conduction edge": {"HSE06": 2.76, "HISS": 2.8, "r²SCAN": 2.74}}, "against interstitial H, as found at one place 9.1 Å into the In₀.₅Ga₀.₅As": {"at the valence edge, where HSE06 gives that the charge +1": {"HSE06": 0.59, "r²SCAN": 1.01}, "at mid-gap, where HSE06 gives that the charge +1": {"HSE06": 1.11, "r²SCAN": 1.21}, "at the conduction edge, where HSE06 gives that the charge +1": {"HSE06": 1.63, "r²SCAN": 1.4}}}, "reaction_energy_at_mid-gap_eV": {"exchanging atoms with H₂ molecules": {"HSE06": -0.24, "HISS": -0.35, "r²SCAN": -0.31}}, "effect on the gap of In₀.₅Ga₀.₅As": {"bare, it has the charge +1 across the gap, as a fixed charge or an ionised donor; with the passivant, it is neutral across the gap": ["HSE06", "r²SCAN"], "bare, it has a deep level in the gap; with the passivant, it is neutral across the gap": ["HISS"]}, "lowest_held_charges_as_the_Fermi_level_rises_through_that_gap": {"bare": {"HSE06": ["+1"], "HISS": ["+1", "0", "−1"], "TASK": ["+1", "−1"], "r²SCAN": ["+1"]}, "passivated": {"HSE06": ["0"], "HISS": ["0"], "r²SCAN": ["0"]}}, "charge_transition_levels_eV": {"bare": {"+1/0": {"HSE06": 0.56, "HISS": 0.68, "TASK": 0.44, "r²SCAN": 0.28}, "0/−1": {"HSE06": 0.62, "HISS": 0.77, "TASK": 0.41, "r²SCAN": 0.41}}, "passivated": "No deep level was found."}, "agreement_of_the_functionals": {"spread_of_the_binding_energy_at_mid-gap": "0.15 eV, or 6% of HSE06's binding energy", "all_give_the_reaction_with_the_elements_one_sign": true, "all_give_one_effect_on_the_gap": false}, "bare_at_mid-gap_in_HSE06": [{"charge": "+1", "net_spin_moment_mu_B": 0, "atoms": [{"atom": "As101", "bonds_angstrom": {"Al236": 2.502, "Ga94": 2.529, "As98": 2.541, "In93": 2.727}, "bond_angles_degrees": [100.6, 106.5, 107.2, 109.4, 110.6, 121.7], "iao_charge": -0.1, "iao_charge_in_the_clean_stack": -0.12}, {"atom": "Al184", "bonds_angstrom": {"O215": 1.718, "O187": 1.739, "O172": 1.779, "O221": 1.833}, "bond_angles_degrees": [86.6, 90.8, 97.4, 110.4, 128.7, 131.5], "iao_charge": 1.37, "iao_charge_in_the_clean_stack": 1.35}, {"atom": "O214", "bonds_angstrom": {"Al179": 1.794, "Al135": 1.822, "Al113": 1.928}, "bond_angles_degrees": [103.3, 114.1, 121.2], "iao_charge": -0.89, "iao_charge_in_the_clean_stack": -0.86}], "new_bonds_angstrom": {"As98–As101": 2.54}, "broken_bonds_angstrom": {"Al184–O214": 2.52}, "largest_move_of_a_host_atom_angstrom": {"within 5 Å": 0.9, "beyond": 0.21}, "included_correction_for_periodic_images_eV": 0.05}], "passivated_in_HSE06": [{"charge": "0", "net_spin_moment_mu_B": 0, "atoms": [{"atom": "As101", "bonds_angstrom": {"H106": 1.518, "Ga94": 2.46, "Al236": 2.463, "In93": 2.694}, "bond_angles_degrees": [90.9, 93.1, 94.6, 112.7, 116.8, 129.6], "iao_charge": -0.12, "iao_charge_in_the_clean_stack": -0.12}, {"atom": "H106", "bonds_angstrom": {"As101": 1.518}, "iao_charge": 0.01, "iao_charge_in_the_clean_stack": 0.01}], "distances_across_the_defect_angstrom": {"As101–H106": 1.52}, "largest_move_of_a_host_atom_angstrom": {"within 5 Å": 0.0, "beyond": 0.01}, "included_correction_for_periodic_images_eV": 0.0, "near_atoms_angstrom": {"As101": [-0.55, 0.52, 0.01], "H106": [0.55, -0.52, -0.01], "Ga94": [0.83, 2.09, -1.28], "Al236": [-0.4, 0.9, 2.44], "In93": [-2.25, -1.04, -1.38], "O247": [1.73, -1.08, 1.99], "O220": [-0.75, -0.67, 3.2], "Al225": [0.46, -1.91, 2.77], "O116": [1.26, 1.5, 2.77], "As86": [2.26, 0.5, -2.6], "As87": [-0.47, -2.32, -2.86], "Al223": [2.53, 0.21, 2.75], "O145": [-0.93, -2.97, 2.44], "O148": [-1.77, 1.95, 2.96], "As104": [2.77, -3.11, 0.16], "Ga96": [0.91, -3.81, -1.44], "In89": [3.89, -1.07, -1.14], "As98": [-3.31, 2.67, 0.01], "O201": [-3.35, -0.49, 2.57]}}], "hydrogen's_vibrations_in_r²SCAN": {"charge": "0", "stretches_with_only_that_bond's_atoms_moving_per_cm": [{"bond": "As101–H106", "length_angstrom": 1.518, "with_H": {"harmonic": 2155, "anharmonic_fundamental": 2077}, "with_D": {"harmonic": 1535, "anharmonic_fundamental": 1495}}], "harmonic_modes_of_its_H_with_all_other_atoms_held_per_cm": [606, 660, 2143], "their_zero_point_energy_eV": {"H": 0.211, "D": 0.15}}, "run_times": ["r²SCAN relaxation in our DFT code, 33 runs (246 to 248 atoms): 112 to 708 s each on 16 vCPUs (AMD EPYC, Intel Xeon).", "search of the defect's forms with the learned potential PET-MAD, 4 runs (246 to 248 atoms): 183 to 536 s each on 16 vCPUs (AMD EPYC, Intel Xeon).", "r²SCAN single point with a search for lower states in our DFT code, 8 runs (246 to 248 atoms): 107 to 336 s each on 32 vCPUs (AMD EPYC, Intel Xeon).", "r²SCAN rough single points on the proposed forms in our DFT code, 10 runs (246 to 248 atoms): 132 to 316 s each on 16 vCPUs (AMD EPYC, Intel Xeon).", "HSE06 relaxation in our DFT code, 6 runs (247 to 248 atoms): 231 to 503 s each on 32 vCPUs (AMD EPYC).", "HSE06 single point with a search for lower states in our DFT code, 7 runs (246 to 248 atoms): 51 to 57 s each on one H200.", "HSE06 relaxation in our DFT code, 4 runs (246 atoms): 18 to 58 s each on one H200.", "HISS single point with a search for lower states in our DFT code, 4 runs (246 to 247 atoms): 69 to 85 s each on one H200.", "TASK single point with a search for lower states in our DFT code, 4 runs (246 to 247 atoms): 102 to 497 s each on 32 vCPUs (AMD EPYC, Intel Xeon).", "relaxations with a learned potential, and not DFT, 7 runs (247 to 248 atoms): 7 to 10 s each on one shared H100.", "HSE06 single point with a search for lower states in our DFT code (247 atoms): 776 s on 60 vCPUs (AMD EPYC).", "HISS single point with a search for lower states in our DFT code (247 atoms): 68 s on one H100.", "r²SCAN displacements of hydrogen in our DFT code (247 atoms): 911 s on 16 vCPUs (Intel Xeon)."]}